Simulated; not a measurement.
{"formula": "Rb6AuH2Cl3", "space_group": "C2/m", "property": "orbital make-up of the electronic states", "method": {"name": "r²SCAN+rVV10, with Löwdin's projections of the states", "program": "our DFT code", "known_error": "In our tests on 61 crystals, our DFT code and VASP agreed within 0.05 eV on a centre and 1 point on a share nine times in ten, but another choice of orbitals often changes a share by 10 to 60% of itself, and typically moves a centre by 0.1 eV, or by 0.3 for an early metal's d and 0.7 for a metal's p."}, "notes": ["Our DFT code projects the states on free atoms' orbitals, made orthogonal by Löwdin's method, and our own script averages over energy, so counts and shares are approximate.", "A shell's centre is the mean energy of the middle 80% of its filled states, over all its element's atoms, and its marks are the means around their 10% and 90% points. Its count includes its share of the bonds, so a formally empty shell has one too.", "Energies are from the valence-band top, and states are counted down to −12 eV, or −17 for Rb 4p and Cl 3p. A shell may have gaps between its marks, so its centre is a mean and needn't be a level. Weight in a distant band can pull a mark far out, and the centre too.", "The shares of the highest filled and the lowest empty state are means over any states that are degenerate with them. Those within 0.3 eV can differ, since a flatter band nearby can outweigh that state.", "These states are calculated without spin–orbit coupling, which would split Au 5d and Rb 4p.", "The remaining notes are on the crystal's structure and ground state.", "In our tests on compounds of Rh, Ir, Pd, Pt or Au with oxygen or a halogen, the gap in r²SCAN+rVV10 was typically 30 to 50% narrower than HSE06's, which may itself be too wide."], "caution": "Some of these results are doubtful; see the notes after them.", "values": {"filled_shells": {"Rb 4p": {"electrons_per_atom": 6.0, "centre_eV": -10.28, "lower_mark_eV": -10.4, "upper_mark_eV": -10.1}, "Au 5d": {"electrons_per_atom": 10.0, "centre_eV": -1.76, "lower_mark_eV": -1.9, "upper_mark_eV": -1.7}, "H 1s": {"electrons_per_atom": 1.6, "centre_eV": -0.11, "lower_mark_eV": -0.4, "upper_mark_eV": 0.0}, "Cl 3p": {"electrons_per_atom": 5.8, "centre_eV": -2.42, "lower_mark_eV": -2.7, "upper_mark_eV": -2.2}}, "shares_within_0.3_eV_of_the_valence_band_top_percent": {"H 1s": 81, "Cl 3p": 1, "the rest": 18}, "shares_within_0.3_eV_of_the_conduction_band_bottom_percent": {"Cl 3p": 2, "H 1s": 1, "the rest": 97}, "shares_of_the_highest_filled_state_percent": {"H 1s": 88, "the rest": 11}, "shares_of_the_lowest_empty_state_percent": {"the rest": 100}}, "structure": {"cell": {"a": 19.87, "b": 4.55, "c": 9.191, "beta": 103.46}, "sites": [["Rb", "4i", 0.1716, 0, 0.0988], ["Rb", "4i", 0.1712, 0, 0.5736], ["Rb", "4i", 0.4924, 0, 0.7355], ["Au", "2a", 0, 0, 0], ["H", "4i", 0.3294, 0, 0.6599], ["Cl", "2c", 0, 0, 0.5], ["Cl", "4i", 0.3372, 0, 0.1694]], "relaxed_in": "r²SCAN+rVV10", "starting_structure": "a calculated one from the Alexandria database"}, "ground_state": {"method": "r²SCAN+rVV10", "program": "our DFT code", "energy_above_hull_meV_per_atom": 44, "magnetic_order": "none"}, "notes_on_the_results": {"notes": ["The highest energy at which Rb 4p holds most of the states is −10.07 eV, and the next band begins 7.25 eV above that.", "The rest of the states lies in shells that aren't named, such as most elements' outer s, or in no orbital, as between the atoms. At the conduction-band bottom it is so large that the named shells are a poor description. Most metals' empty p shells aren't projected on, so their neighbours' counts and shares take in part of that weight."]}, "run_times": {"this_property": ["Our DFT code, r²SCAN+rVV10 single point with density of states (12 atoms, 108 k-points, 1,183-point k-mesh for the density of states): 89 s on 16 vCPUs (Intel Xeon)."]}}